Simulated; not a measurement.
{"formula": "Ba2InGe", "space_group": "Amm2", "property": "relaxed structure and formation energy", "method": {"name": "r²SCAN", "program": "dft", "known_error": "On alloys and other crystals with few anions or none in our tests, it missed measured formation enthalpies by 0.05 eV per atom and volumes by 1.5% on average. Its competing phases and elements may have used any of our builds. Put on one zero, their energies agreed within 0.13 meV per atom in nine of ten, but about one magnetic run in fifty ended in another state."}, "notes": ["A learned potential took the relaxation's first steps, and DFT finished it. No distortion of lower symmetry was looked for, except any that an order of spins or orbitals brings, so the crystal may be unstable against one.", "The hull is built from a list of measured and predicted phases of these elements, in the same method. Most of those were relaxed by a learned potential and then loosely by DFT, which in a few left the potential's cell as it was.", "The states at the Fermi level are averaged over about 0.1 eV.", "A label such as Ba1 counts that element's sites, in the structure's order.", "The formation energy is relative to bcc Ba, tetragonal In and diamond Ge."], "caution": "Some of these results are doubtful; see the notes after them.", "structure": {"cell": {"a": 4.577, "b": 5.127, "c": 12.727}, "sites": [["Ba", "2a", 0, 0, 0], ["Ba", "2b", 0.5, 0, 0.2778], ["In", "2a", 0, 0, 0.6997], ["Ge", "2b", 0.5, 0, 0.5682]], "relaxed_in": "r²SCAN", "before_relaxation": {"source": "a guess, made by putting other elements into a known structure and scaling its cell", "space_group": "Amm2", "cell": {"a": 4.526, "b": 5.159, "c": 12.964}, "sites": [["Ba", "2a", 0, 0, 0], ["Ba", "2b", 0.5, 0, 0.282], ["In", "2a", 0, 0, 0.6998], ["Ge", "2b", 0.5, 0, 0.5782]]}}, "values": {"formation_energy_eV_per_atom": -0.638, "energy_above_hull_meV_per_atom": 28, "cohesive_energy_eV_per_atom": 3.23, "band_gap_eV": 0.0, "states_at_fermi_level_per_eV_per_atom": 0.45, "unenhanced_sommerfeld_coefficient_mJ_per_K2_per_mol_of_atoms": 1.06, "density_g_per_cm3": 5.14, "volume_Å3_per_atom": 37.33, "magnetic_order": "ferromagnetic", "kind_of_order_is_decided_in_this_method": false, "net_moment_μB_per_formula_unit": 0.54, "dimensions_of_bonding": 3, "is_polar": true, "nearest_neighbours_Å": {"In–Ge": 2.84, "Ba–Ge": 3.54, "Ba–In": 3.58}, "neighbours": {"Ba1": "4 Ge at 3.54 Å, 3 In (2 at 3.61 and 1 at 3.82 Å) and 8 Ba (2 at 4.21, 4 at 4.45 and 2 at 4.58 Å)", "Ba2": "4 In at 3.58 Å, 3 Ge at 3.70 Å and 8 Ba (2 at 4.21, 4 at 4.45 and 2 at 4.58 Å)", "In": "2 Ge at 2.84 Å (108° apart) and 7 Ba (4 at 3.58, 2 at 3.61 and 1 at 3.82 Å)", "Ge": "2 In at 2.84 Å (108° apart) and 7 Ba (4 at 3.54 and 3 at 3.70 Å)"}, "lowest_mixture_of_other_formulas": [{"formula": "Ba2Ge", "space_group": "Pnma", "share_of_atoms": 0.375, "formation_energy_eV_per_atom": -0.64, "structure_is_from": "the Materials Project"}, {"formula": "BaIn2", "space_group": "Imma", "share_of_atoms": 0.375, "formation_energy_eV_per_atom": -0.655, "structure_is_from": "the Materials Project"}, {"formula": "BaGe", "space_group": "Cmcm", "share_of_atoms": 0.25, "formation_energy_eV_per_atom": -0.719, "structure_is_from": "the Materials Project"}], "energy_above_that_mixture_meV_per_atom": 28}, "notes_on_the_results": {"notes": ["Another structure of this formula, one from Alexandria in space group P2_1/m, lies 6 meV per atom below the crystal. That structure has a formation energy of −0.643 eV per atom and 37.4 Å³ per atom, and is listed with 8 atoms in its primitive cell. On its own mesh of k-points, that structure's gap is 0.2 eV in r²SCAN (a full calculation may find another magnetic order, and a gap that differs by about 1 eV).", "The magnetic order is undecided, since no order with opposed spins was tried. DFT often gives a metal weak moments that the real one lacks, so this one's may not be real."]}, "run_times": {"relaxation_and_ground_state": ["The learned potential PET-MAD, first guess at the structure, which DFT may not use (4 atoms): 14 s on 4 vCPUs (Intel Xeon).", "r²SCAN single point, 4 runs (4 atoms): from 7 s (200 k-points, light settings) to 10 s (200 k-points, spin-polarised, light settings) on 4 vCPUs (AMD EPYC), summing to 36 s.", "r²SCAN relaxation, 3 runs (4 atoms): from 16 s (240 k-points, spin-polarised, 6 steps) to 54 s (1,408 k-points, spin-polarised, 6 steps) on 16 vCPUs (AMD EPYC), summing to 92 s.", "r²SCAN relaxation (4 atoms, 240 k-points, 7 steps): 21 s on 4 vCPUs (AMD EPYC).", "r²SCAN single point with band energies (4 atoms, 1,408 k-points, bands at 250 k-points, spin-polarised): 21 s on 16 vCPUs (AMD EPYC).", "Together these used 35 vCPU-minutes."]}}